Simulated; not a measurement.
{"formula": "SrCaZn2Sn2", "space_group": "P-3m1", "property": "Mössbauer parameters", "of": {"nucleus": "119Sn"}, "method": {"name": "r²SCAN", "program": "dft", "known_error": "In our tests its isomer shifts missed 27 measured ones by 0.12 mm/s on average, and its splittings were typically a quarter off, and too large for tin(II)."}, "notes": ["The parameters are for atoms at rest. Velocities are for the γ ray of 23.87 keV. The splitting has the sign of eQVzz, for the excited level's tabulated quadrupole moment Q of −132 mb (Stone, IAEA, INDC(NDS)-0833, 2021).", "The isomer shift is against CaSnO₃ or SnO₂, from the density at the nucleus by a straight line that is fitted to the measured shifts of 27 sites. How well it ranks similar crystals hasn't been tested.", "Spin–orbit coupling is left out, which can move the gradients at and beside Sn. In our tests it moved some heavy elements' by next to nothing, and Bi's in Bi₂Se₃ by over half."], "structure": {"cell": {"a": 4.578, "c": 8.783}, "sites": [["Sr", "1a", 0, 0, 0], ["Ca", "1b", 0, 0, 0.5], ["Zn", "2d", "1/3", "2/3", 0.2745], ["Sn", "2d", "1/3", "2/3", 0.7394]], "relaxed_in": "r²SCAN", "starting_structure": "a calculated one from the Open Quantum Materials Database"}, "values": {"sites": {"Sn": {"isomer_shift_mm_per_s": 1.73, "quadrupole_splitting_mm_per_s": 0.36, "Vzz_1e21_V_per_m2": -4.3, "asymmetry": 0, "Vzz_axis": "along c"}}}, "ground_state": {"method": "r²SCAN", "program": "dft", "energy_above_hull_meV_per_atom": 10, "magnetic_order": "none"}, "notes_on_the_results": {"notes": ["By Löwdin's projections, Sn's valence shell holds 1.47 s and 3.81 p electrons, of which the p orbital along the axis of Vzz holds 1.34 electrons, and the two across it 1.23 each on average. These counts move charge from anions to cations, so they compare only between sites with like neighbours, and to about 0.03 electron. In our tests an imbalance of under 0.2 electron followed the gradient poorly. In a few test crystals an s electron was worth about +3.6 mm/s of shift, and a p electron −0.4.", "The remaining notes are on the crystal's structure and ground state.", "The crystal's relaxation began in space group P3m1 with 6 atoms in the primitive cell, and ended within 0.03 Å of the higher symmetry of space group P-3m1."]}, "run_times": {"this_property": ["r²SCAN single point with electric field gradients (6 atoms, 3,087 k-points): 13 s on 16 vCPUs (AMD EPYC).", "r²SCAN single point with electric field gradients (6 atoms, 1,536 k-points): 21 s on 4 vCPUs (AMD EPYC).", "r²SCAN single point (6 atoms, 726 k-points): 19 s on 4 vCPUs (AMD EPYC).", "Together these used 6.1 vCPU-minutes."]}}